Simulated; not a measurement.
{"title": "Selective deposition: binding and first reactions of Et₂S₂ [diethyl disulfide] on bare W(110)", "notation": "A star marks what is bound to the surface.", "series": [{"series": "Selective deposition: Et₂S₂ [diethyl disulfide] on each surface", "what_changes": "the surface"}, {"series": "Selective deposition: each inhibitor on bare W(110)", "what_changes": "the inhibitor"}], "method": {"slab": "The slab was cut from the bulk crystal, with 4 atomic layers. The lowest 2 are held at the bulk's places. For this record DFT relaxed all but the 32 held atoms of the slab's 64 (W₆₄), in a periodic cell of 10.95 by 10.95 Å at 109° (1.13 nm²) that is 27.5 Å high.", "dft": "Plane-wave PAW DFT, with a cutoff of 510 eV (around which the plane waves fade out), a 3×3 mesh of k-points centred on Γ, Gaussian smearing of 0.2 eV and a dipole correction. Each gas is one molecule in a box, at the same cutoff. Structures were converged on r²SCAN+rVV10's own forces, to 0.03 eV/Å unless a doubt says otherwise, by our optimiser, in which a learned potential only chooses the next point. Each energy is then a single point with a search for lower electronic states, magnetic ones included. The values in optB88-vdW, rev-vdW-DF2 and RPBE are such single points on r²SCAN+rVV10's structures, and not those methods' own minima or saddles. RPBE has no dispersion term, so can put a state that dispersion binds, as it does a large adsorbed molecule, far too high.", "search_for_poses": "Poses of the whole molecule were proposed by the learned potential PET-MAD-S 1.6.0 and another learned potential, from 240 starts and by brief heating. DFT relaxed 9 of the lowest. The bound state is the lowest that stayed whole, of those and of the reactions' own starts, and a lower one may exist.", "search_for_reactions": "The sorts of reaction were chosen by rule, from the molecule's groups and the face's sites. Each was searched with the potential PET-MAD (PET-MAD-S 1.6, learned from r²SCAN without spin), with D3(BJ) added, from many docked starts at a few sites of each kind and from the lowest poses, by climbing from half-made bonds and by driving them. DFT followed the likeliest paths of the likeliest sorts, going by their tops and by how firmly their products are held. A product is its own path's, and a lower one may lie at another site. No barrier was searched for between the gas, the bound state and a path's own start. A lower path, or another reaction altogether, may exist.", "states": "All of these are r²SCAN+rVV10's, unless a key names another method. An atom's number is its place in the cell, and a bonded neighbour is any atom within about 1.3 times the sum of the covalent radii, which at a saddle can be a mere contact. Energies count from the surface before the step, with any arriving gas far away. An imaginary wavenumber is from DFT's curvature along a direction that the optimiser's model gave, so its size is a lower limit. Where a molecule has no bound empty level, its LUMO is a state of its box. A d band's centre is taken from 10 eV below the Fermi level to 5 eV above. The dipole is the whole cell's, and is positive where its positive end is on top. Positions are those of the molecule and the atoms that hold it, with the vacuum along +z."}, "known_errors": ["This method's transition states missed our check against measurements: r²SCAN+rVV10 put 18 of 19, mostly of small molecules on silicon and metals, lower against the gas than experiments do, and was off by 0.38 eV on average (76% of their mean size, or 3.7 decades in a rate at 250 °C), and rev-vdW-DF2 by 0.30 eV (59%). A second check judged r²SCAN+rVV10's mean errors by pass marks that we fixed beforehand. Its measurements are mostly of small molecules, and its desorptions mostly of weakly bound ones, near 200 K. The 55 free-energy barriers to desorption from metals were 22% off, mostly too high, which passes, but is no better than guessing one value for all (rev-vdW-DF2 was 30% off, mostly too low, and misses). Without Au and Ag r²SCAN+rVV10's error is 32%, which would miss. The 31 on bare oxides and graphite were 18% off, which passes (rev-vdW-DF2 was 29% off, and misses). The 20 prefactors of desorption were 1.5 decades off, mostly too high, which only just passes, but is no better than guessing one value for all. The 16 free-energy barriers to a first reaction on metals were 26% off, mostly too low, which misses (rev-vdW-DF2 was 26% off, mostly too low, and misses). The 14 free-energy barriers to a layer's decomposition on metals were 51% off, mostly too high, which misses, and is no better than guessing one value for all (rev-vdW-DF2 was 50% off, and misses). The worst was four times too high, in a perfect layer that left its fragments no free site, and 3 more layers gave no value. The 10 chances that a precursor reacts at a collision were 4.2 decades off, too high in 8, which misses, and is no better than guessing one value for all (rev-vdW-DF2 was 4.0 decades off, too high in 8, and misses). About half of those references are our estimates from the dose that saturates a face, whereas the calculation is for its best site. The 12 chances that H₂ or CH₄ reacts at a collision with a metal were 1.6 decades off, too high in 12, which passes (rev-vdW-DF2 was 1.0 decades off, too high in 10, and passes). The 43 full layers' densities were 27% off, which misses. On metals the outcome was right for 42 of 43 molecules that react on heating, and 18 of 27 that leave whole, which misses. Another 5 of its slowest cases hadn't ended. No rate was checked for a precursor of Mo, Ru or Hf, on a native oxide, or for any precursor on a layer.", "In r²SCAN+rVV10, 39 bound states moved by 0.02 eV on average (1% of the binding), and by 0.2 eV at most. The tops of 34 fastest reactions moved by 0.11 eV (11% of the barrier): four were lower by 0.1 to 0.5 eV, and three were higher, the worst by 0.8 and 1.2 eV. Once a slower reaction's top fell by 0.5 eV, which made it the fastest. Both searches share their potentials and their rules for sites, so they can miss the same path.", "Outside the rates, energies are electronic ones, extrapolated to no smearing, with no zero-point, thermal or entropy terms and no spin–orbit coupling. They hold for this slab and coverage, and the slab's size wasn't varied for this case.", "The face is one ideal slab, without steps, defects or impurities other than any that its description names, and it carries one such molecule in each cell.", "These are calculated steps on ideal slabs, and no forecast of whether or where a film grows, even where the methods agree. A rule that we built on such steps called 22 of 50 published cases of selective deposition rightly (44%), where always saying “no selectivity” gets 25."], "doubts": ["Some of these results are doubtful; see the notes after them."], "binding": {"value": {"quantity": "adsorption energy, which is negative where it binds. With its sign turned it's the barrier to desorption, if none lies in the way of adsorption", "eV": {"r²SCAN+rVV10": -2.51, "optB88-vdW": -2.12, "rev-vdW-DF2": -2.17, "RPBE": -0.71}, "agreement": "The slab's 3 methods with dispersion agree on the sign, and span 0.39 eV, or 16% of r²SCAN+rVV10's value. RPBE, without dispersion, has the same sign as r²SCAN+rVV10."}, "relaxed_poses_above_the_lowest_in_r²SCAN+rVV10_eV": "0.00 (it reacted), 0.10 (it reacted), 0.16 (it reacted), 0.28 (it reacted), 0.56 (it reacted), 0.57 (it reacted), 0.58 (it reacted), 3.29, 5.08. These are the relaxations' own energies, before any search for a lower magnetic state.", "held_by": "3 bonds between its S and the face's W", "shortest_distances_Å": {"its S to the face's W": 2.39}, "its_most_stretched_bond": "S–S, by 14%", "states": {"the surface alone": {"bonded_neighbours_Å": {"W57": "10 W at 2.68 to 3.16", "W58": "10 W at 2.68 to 3.16"}, "bader_charges_e": {"W57": -0.06, "W58": -0.06}, "work_function_eV": 4.99, "d_band_centres_from_the_fermi_level_eV": {"W57": -0.2, "W58": -0.2}, "dipole_e_Å": 0.06}, "the free molecule": {"bonded_neighbours_Å": {"S67": "C66 1.83, S68 2.03", "S68": "C69 1.83, S67 2.03"}, "bader_charges_e": {"S67": -0.04, "S68": -0.04}, "homo_lumo_gap_eV": {"r²SCAN+rVV10": 4.8}}, "the bound molecule": {"bonded_neighbours_Å": {"W57": "S68 2.39, 10 W at 2.70 to 3.19", "W58": "S68 2.39, 10 W at 2.69 to 3.20", "S67": "C66 1.78, S68 2.32", "S68": "C69 1.84, S67 2.32, W57 2.39, W58 2.39, W62 3.03"}, "bader_charges_e": {"W57": 0.17, "W58": 0.19, "S67": -0.13, "S68": -0.43, "sum over the atoms from the gas": -0.54}, "work_function_eV": 4.31, "dipole_e_Å": 0.49}}, "vibrations": {"method": "r²SCAN+rVV10, harmonic, with imaginary wavenumbers written as negative", "moving_atoms": "C4H10S2", "zero_point_energy_less_the_reactants_eV": -0.05, "wavenumbers_per_cm": [3111, 3106, 3078, 3074, 3057, 3051, 2998, 2984, 2847, 2397, 1477, 1474, 1469, 1455, 1411, 1399, 1388, 1385, 1278, 1259, 1229, 1173, 1061, 1060, 1025, 1012, 974, 964, 818, 731, 694, 625, 405, 347, 330, 289, 244, 232, 202, 188, 164, 135, 112, 88, 71, 52, 46, 19]}, "positions_Å": "W53 6.36 5.16 12.65; W57 9.17 5.14 12.71; W58 8.18 7.79 12.70; W62 10.98 7.76 12.63; C65 6.81 3.58 16.36; C66 6.63 4.93 15.68; S67 7.58 6.26 16.39; S68 9.01 6.59 14.60; C69 10.38 7.13 15.69; C70 11.12 5.97 16.31; H71 6.50 3.62 17.40; H72 7.85 3.26 16.32; H73 6.20 2.82 15.85; H74 7.06 4.78 14.64; H75 5.58 5.22 15.59; H76 11.05 7.76 15.07; H77 9.92 7.80 16.42; H78 11.56 5.33 15.54; H79 10.45 5.37 16.92; H80 11.94 6.35 16.93"}, "reactions": [{"sort": "scission of its S–S bond", "equation": "Et₂S₂ → C₂H₅S* + C₂H₅S*", "reacting_bonds": {"where_the_path's_search_began": "with the molecule's S brought to a W atom bonded to ten W, and its S to a W atom bonded to ten W", "bonds_to_break": ["S67–S68"], "pairs_that_the_search_drew_together": ["S67–W61", "S68–W49"]}, "outcome": "No barrier was found along this path. DFT followed it downhill to the reacted state. It starts 0.60 eV below the reactants apart, with the gas's nearest atom 3.9 Å from one of the surface's. The product has a lower form, which a learned potential found and DFT relaxed, and the way to it wasn't calculated. The reaction energy is that form's.", "values": [{"quantity": "reaction energy with all the products on the surface, from the reactants apart", "eV": {"r²SCAN+rVV10": -5.51, "optB88-vdW": -4.85, "rev-vdW-DF2": -4.95, "RPBE": -3.46}, "agreement": "The slab's 3 methods with dispersion agree on the sign, and span 0.66 eV, or 12% of r²SCAN+rVV10's value. RPBE, without dispersion, has the same sign as r²SCAN+rVV10."}], "states": [{"state": "the path's start", "is": "no minimum, but the point from which DFT's free relaxation began, as the potential's search placed it", "energy_eV": -0.6, "lengths_Å": {"S67–S68": 2.04, "S67–W61": 3.89, "S68–W49": 3.9}}, {"state": "the path's end", "is": "a minimum", "energy_eV": -5.24, "lengths_Å": {"S67–S68": 3.81, "S67–W61": 2.45, "S68–W49": 2.45}, "bonded_neighbours_Å": {"W49": "S68 2.45, 10 W at 2.69 to 3.18", "W61": "S67 2.45, 10 W at 2.69 to 3.18", "S67": "C66 1.86, W64 2.42, W61 2.45, W60 3.00", "S68": "C69 1.86, W50 2.42, W49 2.45, W54 3.02"}, "bader_charges_e": {"W49": 0.2, "W61": 0.2, "S67": -0.54, "S68": -0.54, "sum over the atoms from the gas": -1.16}, "work_function_eV": 3.87, "dipole_e_Å": 0.76, "other_bonds_since_the_reactants": "W50–S68, W54–S68, W54–H76, W60–S67, W60–H75 and W64–S67 formed"}, {"state": "the settled product", "bonded_neighbours_Å": {"W49": "S68 2.41, 10 W at 2.68 to 3.22", "W61": "S67 2.46, 10 W at 2.70 to 3.18", "S67": "C66 1.85, W64 2.43, W61 2.46", "S68": "C69 1.85, W49 2.41, W54 2.42, W53 2.46"}, "bader_charges_e": {"W49": 0.17, "W61": 0.18, "S67": -0.54, "S68": -0.73}, "work_function_eV": 3.76, "dipole_e_Å": 0.82}], "positions_Å": {"the settled product": "W49 3.64 5.16 12.64; W53 6.42 5.14 12.70; W54 5.48 7.79 12.68; W61 0.88 5.18 12.71; W64 1.85 2.55 12.69; C65 -1.08 4.34 16.24; C66 -0.38 3.19 15.54; S67 1.17 3.75 14.69; S68 4.96 6.16 14.39; C69 5.23 5.86 16.20; C70 5.14 4.39 16.51; H71 -1.37 5.11 15.52; H72 -0.42 4.80 16.98; H73 -1.98 3.98 16.74; H74 -0.06 2.41 16.22; H75 -1.11 2.70 14.85; H76 6.21 6.30 16.41; H77 4.45 6.45 16.70; H78 5.92 3.83 15.99; H79 4.18 3.98 16.20; H80 5.26 4.23 17.58"}}], "other_sorts_that_were_searched": [{"sort": "scission of one of its C–H bonds", "equation": "Et₂S₂ → C₄H₉S₂* + H*, by C–H scission", "outcome": "The potential ranked it behind those above, so DFT didn't follow it."}], "rates": {"about": "Rates are by transition-state theory, from each named method's energies on r²SCAN+rVV10's structures, with a value for each temperature. The spread is the range of the methods' logarithms. rev-vdW-DF2 and optB88-vdW are close kin, so their agreement shows little. Gases are ideal, with their translation, rigid rotation, symmetry number and spin. Calculated vibrations are r²SCAN+rVV10's harmonic ones, of the whole molecule and of the surface's light atoms that it engages. A small imaginary one counts as real, and any under 50 cm⁻¹ is raised to that. Every site is taken to cover 0.2 nm², to match the calculated one, to ignore its neighbours and to trap each molecule that strikes it while it's empty. Desorption follows from that by detailed balance. “At once” marks a constant over kT/h, about 10¹³ s⁻¹, where this theory fails and no spread is given. A reaction's rate is how fast an unreacted site is converted for good, if that were its only reaction. A product can fall back until its by-product leaves, or until a further step uses it up, which is assumed to take a second. Only the time that a site spends unreacted is counted, so a rate can exceed that step's. A reaction with no barrier, whose product lies below the bound molecule, is taken straight from the gas, with no wait as that molecule, so its rate is an upper limit. The rate includes the wait for a molecule, so it can't exceed the collisions, and methods that all reach that limit may still differ on the barrier. Tunnelling, other conformers and a weakly bound molecule's free gliding are left out, so the spread isn't the whole error. These are single steps on an ideal face, and not rates of growth.", "celsius": [150, 250, 350, 450], "gas_pressure_Pa": 10, "log10_collisions_with_a_site_per_second": [4.4, 4.3, 4.3, 4.2], "the_whole_molecule": {"vibrations": "calculated", "entropy_of_adsorption_J_per_mol_K_at_250_C_and_1_bar": -184, "desorption": {"log10_prefactor_per_second_at_250_C": 17.7, "arrhenius_activation_energy_eV_at_250_C": {"r²SCAN+rVV10": 2.48, "rev-vdW-DF2": 2.14, "optB88-vdW": 2.09}, "log10_rate_constant_per_second": {"r²SCAN+rVV10": [-11.8, -6.2, -2.3, 0.4], "rev-vdW-DF2": [-7.8, -2.9, 0.4, 2.7], "optB88-vdW": [-7.2, -2.4, 0.8, 3.1], "spread": [4.6, 3.8, 3.1, 2.7]}}, "log10_share_of_sites_taken_if_it_did_not_react": {"r²SCAN+rVV10": [0.0, 0.0, 0.0, 0.0], "rev-vdW-DF2": [0.0, 0.0, 0.0, 0.0], "optB88-vdW": [0.0, 0.0, 0.0, 0.0], "spread": [0.0, 0.0, 0.0, 0.0]}}, "reactions": [{"equation": "Et₂S₂ → C₂H₅S* + C₂H₅S*", "note": "No barrier was found on the path to its product, so its rate is an upper limit.", "vibrations": "calculated", "log10_chance_that_a_colliding_molecule_reacts_before_it_leaves": {"r²SCAN+rVV10": [0.0, 0.0, 0.0, 0.0], "rev-vdW-DF2": [0.0, 0.0, 0.0, 0.0], "optB88-vdW": [0.0, 0.0, 0.0, 0.0], "spread": [0.0, 0.0, 0.0, 0.0]}, "log10_rate_per_site_per_second": {"r²SCAN+rVV10": [4.4, 4.3, 4.3, 4.2], "rev-vdW-DF2": [4.4, 4.3, 4.3, 4.2], "optB88-vdW": [4.4, 4.3, 4.3, 4.2], "spread": [0.0, 0.0, 0.0, 0.0]}}]}, "notes_on_the_results": {"doubts": ["The search for poses also met a reacted state (Et₂S₂ → C₂H₅S* + C₂H₅S*) at about -5.8 eV in r²SCAN+rVV10, below the bound molecule and every product on the surface that is given. No path to it is given, so the molecule may be held more firmly than these values and rates suggest."]}, "run_times": ["placing of the adsorbate's starts, by geometry alone: 8 s on 4 vCPUs (AMD EPYC).", "relaxations with a learned potential, and not DFT (80 atoms): 46 s on one shared H100.", "search for poses with the learned potential PET-MAD-S 1.6.0 and D3 (80 atoms): 1,919 s on 16 vCPUs (AMD EPYC).", "r²SCAN+rVV10 relaxation, with the learned potential PET-MAD choosing the steps, 11 runs (64 to 80 atoms): 89 to 4,924 s each on 16 vCPUs (AMD EPYC, Intel Xeon).", "r²SCAN+rVV10 single point, with a search for lower electronic states, 5 runs (64 to 80 atoms): 486 to 1,954 s each on 16 vCPUs (AMD EPYC, Intel Xeon).", "r²SCAN+rVV10 relaxation of a molecule in the DFT code, with the learned potential PET-MAD choosing the steps (16 atoms): 32 s on 8 vCPUs (AMD EPYC).", "r²SCAN+rVV10 single point of a molecule in the DFT code, with a search for lower electronic states (16 atoms): 32 s on 8 vCPUs (AMD EPYC).", "search for the step's paths with the learned potential PET-MAD and D3(BJ), 2 runs (80 atoms): 1,111 to 4,885 s each on 16 vCPUs (AMD EPYC, Intel Xeon).", "r²SCAN+rVV10 search for saddles and their ends in the DFT code, with the learned potential PET-MAD choosing the steps (80 atoms): 539 s on 32 vCPUs (AMD EPYC).", "anneals by molecular dynamics, and relaxations with a learned potential, and not DFT (80 atoms): 57 s on one shared H100.", "rev-vdW-DF2 single point, with a search for lower electronic states, 4 runs (64 to 80 atoms): 253 to 978 s each on 16 vCPUs (AMD EPYC, Intel Xeon).", "optB88-vdW single point, with a search for lower electronic states, 4 runs (64 to 80 atoms): 310 to 480 s each on 16 vCPUs (AMD EPYC, Intel Xeon).", "RPBE single point, with a search for lower electronic states, 4 runs (64 to 80 atoms): 242 to 447 s each on 16 vCPUs (AMD EPYC, Intel Xeon).", "rev-vdW-DF2 single point of a molecule in the DFT code, with a search for lower electronic states (16 atoms): 74 s on 8 vCPUs (Intel Xeon).", "optB88-vdW single point of a molecule in the DFT code, with a search for lower electronic states (16 atoms): 60 s on 8 vCPUs (Intel Xeon).", "RPBE single point of a molecule in the DFT code, with a search for lower electronic states (16 atoms): 42 s on 8 vCPUs (Intel Xeon).", "r²SCAN+rVV10 force constants by finite differences in the DFT code, 4 runs (80 atoms): 1,807 to 6,433 s each on 16 vCPUs (AMD EPYC, Intel Xeon).", "r²SCAN+rVV10 force constants by finite differences in the DFT code (16 atoms): 843 s on 8 vCPUs (Intel Xeon)."]}